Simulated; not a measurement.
{"formula": "CaLa2CoSn", "space_group": "P4/mmm", "property": "optical response and colour of a metal", "method": {"name": "r²SCAN", "program": "dft", "known_error": "In our tests on 21 metals, its reflectance near 633 nm missed the measured one by 4 percentage points in the median, but by 19 to 28 in copper, TiN and AuAl₂, and in an earlier test by 38 in VN."}, "notes": ["The spectrum is that of independent particles, without local fields or spin–orbit coupling. The free electrons' damping isn't calculated, but taken as 0.1 eV. The transitions between bands are smeared by 0.1 eV, and their lifetimes, which would smooth peaks and dips, are left out.", "A reflectance is a flat surface's at normal incidence, and the colour is that of its mirror reflection in daylight. They and ε are means over polarisations. The film is free-standing and has that mean ε, and the sunlight is AM1.5G. The sphere is far smaller than the wavelength, and a value for a range is a mean over photon energy. The dip is the lowest clear local minimum from 390 to 750 nm, and its place is only rough.", "r²SCAN misplaces the f levels of La, so the transitions from or to them are unreliable.", "The lowest plasmon is taken as the first energy at which ε₁ rises through zero with an ε₂ under 2, or under 5 if that zero is sharp. The strongest peak of energy loss can lie far higher. Over 8 eV ε₁ often grazes zero, so the plasmon can be many eV wide, and another zero could have counted. Its energy hasn't been tested against measurement.", "The remaining notes are on the crystal's structure and ground state.", "r²SCAN puts the magnetic metals Cr, Fe and Co too low in energy beside many of their compounds, so one that has been made can seem unstable, most of all where that element is among its competing phases."], "values": {"unscreened_plasma_energy_of_free_electrons_eV": 3.22, "least_unscreened_plasma_energy_over_polarisations_eV": 1.98, "polarisation_of_plasmon_and_onset": "across c", "lowest_plasmon_eV": 11.9, "interband_onset_eV": null, "reflectance_percent": {"450 nm": 48, "550 nm": 44, "633 nm": 48, "650 nm": 49}, "permittivity_at_633_nm": {"ε1": -0.15, "ε2": 14}, "dip_in_reflectance": {"wavelength_nm": 560, "reflectance_percent": 44}, "interband_ε2": {"0.5 eV": 27, "0.75 eV": 47, "1 eV": 42, "1.25 eV": 25, "1.5 eV": 20, "2 eV": 13, "3 eV": 15, "5 eV": 7.2}, "plasmonic_quality_−ε1/ε2_at_633_nm": 0.01, "colour_CIELAB": {"L*": 73, "a*": 3, "b*": -3, "C*": 4}, "sunlight_absorbed_by_an_opaque_piece_percent": 46, "daylight_through_a_10_nm_film_percent": 32, "width_of_hyperbolic_range_eV": 0.0, "absorption_of_a_small_sphere_in_water_um2_per_um3": {"400 to 700 nm": 16, "700 to 1350 nm": 5.9}, "mean_interband_ε2_from_800_to_2500_nm": 34}, "structure": {"cell": {"a": 5.154, "c": 5.411}, "sites": [["Ca", "1a", 0, 0, 0], ["La", "2e", 0, 0.5, 0.5], ["Co", "1b", 0, 0, 0.5], ["Sn", "1c", 0.5, 0.5, 0]], "relaxed_in": "r²SCAN", "starting_structure": "a calculated one from the Alexandria database"}, "ground_state": {"method": "r²SCAN", "program": "dft", "energy_above_hull_meV_per_atom": 128, "magnetic_order": "none"}, "notes_on_the_results": {"notes": ["The free electrons' plasma energy is 3.22 eV (3.7 across c and 2.0 along c). The plasmon is given for light polarised across c, where the crystal conducts best. That polarisation's ε₁ first rises through zero at 0.45 eV, but with an ε₂ of 42 that is too damped to count as a plasmon. The lowest zero that is sharp, or has little loss, is the plasmon at 11.90 eV.", "Up to 8 eV, the mean ε₂ of the transitions between bands has a local peak of 47 at 0.8 eV. For light polarised across c, the ε₂ of the transitions between bands is already over 1 at 0.3 eV, the lowest energy that is looked at, so no onset is given. A clear window, in which it stays under 1 just above the plasmon, is looked for only where the plasmon lies under 5 eV.", "At 633 nm, by axis, ε is −0.64 + 13i across c and 0.83 + 15i along c.", "The absorption of a small sphere of it in water has no strong, clear peak between 0.5 and 5 eV, but rises to 74 μm² per μm³ by 5 eV. The sphere's plasmon needs ε₁ near −3.5 and a small ε₂.", "From 0.85 eV to 2.00 eV, ε₁ is negative for one polarisation and positive for another, and that is the widest of several such stretches. But to count as hyperbolic it has to be larger in size than ε₂ in both, and no such range is 0.05 eV wide. Within that stretch it comes nearest at 1.20 eV, where ε is −19 + 30i across c and 15 + 24i along c."]}, "run_times": {"this_property": ["r²SCAN single point with independent-particle optics (5 atoms, 392 k-points, 196-point k-mesh for the optics, 107 bands, k·p interpolation between the k-points): 2.3 min on 4 vCPUs (Intel Xeon)."]}}